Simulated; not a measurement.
{"formula": "CsIn2AcBr6", "space_group": "R3", "property": "band gap", "method": {"name": "HSE06, without phonons or spin–orbit coupling, but for the values that name the coupling", "program": "dft", "known_error": "In our tests on 31 oxides and halides of Zn, Cd, Ga, In, Ge, Sn or Sb, HSE06's gap was nearly always narrower than the measured one, by 0.55 eV on average."}, "notes": ["HSE06's band edges were sought on its k-mesh, at points where the ground state's bands lie at or near their edges, and where its own levels pointed to a narrower gap. So a place that symmetry doesn't fix is usually taken from those bands, and is only rough.", "The change that spin–orbit coupling makes to the gap is from HSE06 made self-consistent with it.", "Coordinates of k are in the reciprocal axes of the conventional cell."], "caution": "The crystal's structure or ground state is in some doubt; see the notes after the results.", "values": {"band_gap_eV": 3.86, "gap_type": "indirect", "valence_top_at": "Γ", "conduction_bottom_at": "near k = (0.19, 0.36, 0.89)", "least_direct_gap_eV": 4.06, "least_direct_gap_at": "near k = (0.15, 0.31, 0.86)", "band_gap_with_spin_orbit_eV": 3.79, "least_direct_gap_with_spin_orbit_eV": 3.96}, "structure": {"cell": {"a": 8.581, "c": 18.669}, "sites": [["Cs", "3a", 0, 0, 0], ["In", "3a", 0, 0, 0.2487], ["In", "3a", 0, 0, 0.7704], ["Ac", "3a", 0, 0, 0.5428], ["Br", "9b", 0.049, 0.319, 0.1415], ["Br", "9b", 0.0962, 0.706, 0.3222]], "relaxed_in": "r²SCAN+rVV10", "starting_structure": "a calculated one from the Alexandria database"}, "ground_state": {"method": "r²SCAN+rVV10", "program": "dft", "energy_above_hull_meV_per_atom": 102, "band_gap_eV": 3.4, "band_gap_with_spin_orbit_eV": 3.34, "magnetic_order": "none"}, "notes_on_the_results": {"notes": ["The remaining notes are on the crystal's structure and ground state.", "The crystal's relaxation moved far from the starting structure."]}, "run_times": {"this_property": ["HSE06 single point with band energies, 2 runs (10 atoms, 16 k-points): 16 s (bands at 2 k-points) and 93 s (bands at 4 k-points) on 16 vCPUs.", "HSE06+SOC single point with band energies (10 atoms, 16 k-points, bands at 2 k-points): 7.0 min on 32 vCPUs (Intel Xeon).", "Together these used 4.2 vCPU-hours."]}}